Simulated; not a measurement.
{"formula": "Ba2Au4InSi3", "space_group": "P-4m2", "property": "relaxed structure and formation energy", "method": {"name": "r²SCAN", "program": "our DFT code", "known_error": "On alloys and other crystals with few anions or none in our tests, it missed measured formation enthalpies by 0.05 eV per atom and volumes by 1.5% on average. Its competing phases and elements may have used any of our builds. Put on one zero, their energies agreed within 0.13 meV per atom in nine of ten, but about one magnetic run in fifty ended in another state."}, "notes": ["A learned potential took the relaxation's first steps, and DFT finished it. No distortion of lower symmetry was looked for, except any that an order of spins or orbitals brings, so the crystal may be unstable against one.", "The values with spin–orbit coupling rest on a further run, with no atom moved. All the others leave it out. In our tests on six compounds, our DFT code and VASP differed by 0.01 eV per atom on average in the coupling's effect on the formation energy.", "The hull is built from a list of measured and predicted phases of these elements, in the same method. Most of those were relaxed by a learned potential and then loosely by DFT, which in a few left the potential's cell as it was.", "In our tests the cohesive energies of 22 transition metals missed by 0.4 eV per atom on average, and a compound carries its elements' errors in proportion.", "The states at the Fermi level are averaged over about 0.1 eV.", "A label such as Au1 counts that element's sites, in the structure's order.", "The formation energy is relative to bcc Ba, fcc Au, tetragonal In and diamond Si.", "Our list of phases has no other structure of this formula, so none was compared."], "structure": {"cell": {"a": 4.567, "c": 10.757}, "sites": [["Ba", "2g", 0, 0.5, 0.2419], ["Au", "1a", 0, 0, 0], ["Au", "1b", 0.5, 0.5, 0], ["Au", "2g", 0, 0.5, 0.6436], ["In", "1c", 0.5, 0.5, 0.5], ["Si", "1d", 0, 0, 0.5], ["Si", "2g", 0, 0.5, 0.8803]], "relaxed_in": "r²SCAN", "before_relaxation": {"source": "a calculated one from the Alexandria database", "space_group": "P-4m2", "cell": {"a": 4.625, "c": 10.767}, "sites": [["Ba", "2g", 0, 0.5, 0.242], ["Au", "1a", 0, 0, 0], ["Au", "1b", 0.5, 0.5, 0], ["Au", "2g", 0, 0.5, 0.6449], ["In", "1c", 0.5, 0.5, 0.5], ["Si", "1d", 0, 0, 0.5], ["Si", "2g", 0, 0.5, 0.8821]]}}, "values": {"formation_energy_eV_per_atom": -0.501, "energy_above_hull_meV_per_atom": 61, "cohesive_energy_eV_per_atom": 3.92, "band_gap_eV": 0.0, "states_at_fermi_level_per_eV_per_atom": 0.42, "unenhanced_sommerfeld_coefficient_mJ_per_K2_per_mol_of_atoms": 1.0, "density_g_per_cm3": 9.34, "volume_Å3_per_atom": 22.44, "magnetic_order": "none", "formation_energy_with_spin_orbit_eV_per_atom": -0.521, "band_gap_with_spin_orbit_eV": 0.0, "states_at_fermi_level_with_spin_orbit_per_eV_per_atom": 0.42, "dimensions_of_bonding": 3, "is_polar": false, "nearest_neighbours_Å": {"Au–Si": 2.55, "Au–In": 2.76, "Ba–Au": 3.46}, "neighbours": {"Ba": "8 Au at 3.46 Å, 6 Si (4 at 3.49 and 2 at 3.59 Å) and 2 In at 3.59 Å [1 more Si at 3.89 Å]", "Au1 and Au2": "4 Si at 2.62 Å, 4 Au at 3.23 Å and 4 Ba at 3.46 Å", "Au3": "3 Si (1 at 2.55 and 2 at 2.76 Å), 2 In at 2.76 Å and 4 Ba at 3.46 Å", "In": "4 Au at 2.76 Å, 4 Si at 3.23 Å and 4 Ba at 3.59 Å [distorted cuboctahedron]", "Si1": "4 Au at 2.76 Å, 4 In at 3.23 Å and 4 Ba at 3.59 Å [distorted cuboctahedron]", "Si2": "5 Au (1 at 2.55 and 4 at 2.62 Å) and 4 Ba at 3.49 Å [1 more Ba at 3.89 Å]"}, "lowest_mixture_of_other_formulas": [{"formula": "BaAu3Si", "space_group": "P4/nmm", "share_of_atoms": 0.42, "formation_energy_eV_per_atom": -0.612, "structure_is_from": "OQMD"}, {"formula": "BaAu3In3", "space_group": "Pmmn", "share_of_atoms": 0.233, "formation_energy_eV_per_atom": -0.584, "structure_is_by_analogy": true}, {"formula": "Ba4Au3Si20", "space_group": "Pm-3n", "share_of_atoms": 0.177, "formation_energy_eV_per_atom": -0.325, "structure_is_from": "the Materials Project"}, {"formula": "Ba2AuSi3", "space_group": "Fddd", "share_of_atoms": 0.169, "formation_energy_eV_per_atom": -0.658, "structure_is_by_analogy": true}], "energy_above_that_mixture_meV_per_atom": 61}, "notes_on_the_results": {"notes": ["No lower state came from starting with parallel or opposed spins."]}, "run_times": {"relaxation_and_ground_state": ["The learned potential PET-MAD, first guess at the structure, which DFT may not use (10 atoms): 14 s on 4 vCPUs (Intel Xeon).", "Our DFT code, r²SCAN single point, 10 runs: from 9 s (10 atoms, 144 k-points, light settings) to 52 s (20 atoms, 72 k-points, spin-polarised, light settings) on 4 vCPUs (AMD EPYC), summing to 4.2 min.", "Our DFT code, r²SCAN single point (20 atoms, 72 k-points, spin-polarised, light settings): 29 s on 16 vCPUs (AMD EPYC).", "Our DFT code, r²SCAN relaxation, 2 runs (10 atoms, 4 steps): 10 s (192 k-points) and 14 s (384 k-points) on 16 vCPUs (AMD EPYC).", "Our DFT code, r²SCAN single point with band energies (10 atoms, 196 k-points, bands at 121 k-points): 18 s on 16 vCPUs (AMD EPYC).", "Our DFT code, r²SCAN single point with density of states (10 atoms, 147 k-points, 1,176-point k-mesh for the density of states): 12 s on 16 vCPUs (AMD EPYC).", "Our DFT code, r²SCAN+SOC single point with density of states (10 atoms, 147 k-points, 1,176-point k-mesh for the density of states): 38 s on 16 vCPUs (AMD EPYC).", "Together these used 50 vCPU-minutes."]}}